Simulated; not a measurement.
{"property": "core-level binding energies and their shifts (XPS)", "surface": "Si(100)-(2×1), with one F on each dimer atom", "species": "The face's own top atoms, with nothing added.", "structure_from": "r²SCAN+rVV10 in our DFT code relaxed it.", "series": ["Core levels of Si(100), changing how the surface is ended"], "slab": "The slab was cut from the bulk crystal, with 7 atomic layers and an H-capped back. The lowest 2 layers and their H are held. Here its cell has 56 Si, 16 H and 8 F in all, on 1.18 nm².", "definition": "A binding energy is the energy that takes one electron out of that atom's core shell, with the other electrons relaxed and the nuclei held, as in the main line of an X-ray photoelectron spectrum (XPS). It counts from the clean face's vacuum level, with the substrate's own lines held where they are on the clean face, as spectra are aligned in practice. A measured spectrum counts from the sample's Fermi level, and so lies several eV lower, so it's the distances between the lines here, the substrate's included, that compare with one. A shift is this line less the other, so that a positive one is a higher binding energy. Its initial-state part is the change in the depth of the shell's Kohn–Sham level without a hole, and its final-state part is the rest, which is negative where the hole is better screened. Satellites, multiplets and vibrations are left out.", "method": "Plane-wave PAW DFT in VASP 6.6.1, in r²SCAN, HSE06 and PBEsol, all on that one structure, with a cutoff of 450 eV, real-space projectors, Gaussian smearing of 0.05 eV, a shifted 2×2 mesh, and the Coulomb kernel cut off across the vacuum. The PAW files are Si_GW, H and F. Each energy is the difference of two self-consistent total energies, with and without the hole (ΔSCF). The hole is spherical and has no spin, and the rest of the core is frozen. The runs have no spin. The electron leaves the slab. Our own classical correction turns the thin slab, with a hole in every cell, into a thick solid with one hole. It treats the hole as a charge in a layered dielectric (after Komsa and Pasquarello, Phys. Rev. Lett. 110, 095505, 2013), whose permittivity is the slab's own answer to a field in r²SCAN. With a hole the bands' fillings are held, with few or no empty bands, so VASP's warnings of too few bands and of their order are expected. The energy is minimised until a step gains under 3 meV, or for at most 16 steps (twice, if those still gain over 30), in PBEsol from the ground state's orbitals, and then in each other functional from the last one's. That aims at the state which grows out of the ground state, though where the hole pulls an empty level down, electrons can drift into it. HSE06 took one point of that mesh, plus r²SCAN's change from there to the whole mesh. Charges are Bader's, from critic2, and count the hole's own. They're only a rough guide to a shift, since a hole makes its atom's basin swell, and the border between two atoms of one element moves easily. A bond here is a distance within about 0.4 Å of the sum of two covalent radii.", "scale": "The calculation gives only differences, so each functional is made to match one measured line of each element, which no shift depends on: F 1s at 694.31 eV in HF gas (as given by Beach, 1985); Si 2p3/2 at 107.1 eV in SiH4 gas (our estimate from the 107.3 eV that Ozaki et al., 2016 give for Si 2p, which we take for the doublet's centre).", "known_errors": "Our lab check was on bare and ended faces of Si, Ge, diamond and SiC, small organic molecules on Si and Ge, and bare III–V faces. r²SCAN missed 31 measured shifts between two lines of one element in one sample by 0.12 eV on average, or 25% of their mean size (HSE06 by 0.12 eV and PBEsol by 0.14 eV), and by 0.6 at most, and had the right sign in 24 of the 25 of 0.2 eV or more. It missed 6 distances between lines of unlike elements by 0.17 eV on average, or 0.06% (HSE06 by 0.16 eV and PBEsol by 0.24 eV), and by 0.3 at most. In a change of those from one species or surface to another it missed by 0.23 eV, or 25% of the changes' mean size. That met our own marks. On the molecules by which we chose the PAW files, r²SCAN's shifts differed on average from those of all-electron PySCF, whose whole core relaxes, by 0.03 eV for F (3%; 8 molecules; 0.01 eV in the final-state part alone) and 0.18 eV for Si (7%; 6 molecules; 0.11 eV in the final-state part alone). In tests on a few insulators and semiconductors, a line moved by 0.03 eV on average and 0.16 at most with the holes twice as far apart, at the same coverage (21 holes, in PBEsol); by 0.03 eV on average and 0.10 at most with a thicker slab (9 holes, in PBEsol); by 0.01 eV on average and 0.08 at most with a finer k-mesh (15 holes, in PBEsol); by 0.03 eV on average and 0.13 at most with a cutoff of 600 eV and exact projectors (9 holes, in r²SCAN). A line also depends on its structure: bonds 0.02 Å shorter moved one molecule's Hf 4f by 0.22 eV.", "substrate": {"about": "Its own lines are of a hole on one atom near the clean slab's middle, which is only 6 Å under its outermost atoms, moved by their initial-state shifts to the mean of that element's atoms there.", "binding_energy_eV": {"Si 2p3/2": {"r²SCAN": 105.54, "HSE06": 105.72, "PBEsol": 105.63}}, "standard_deviation_of_those_atoms'_levels_in_r²SCAN_eV": {"Si": 0.11}, "electronic_permittivity_in_the_slab's_middle_in_r²SCAN": 11.3}, "lines": [{"line": "F 1s", "atom": "F1", "which_is": "F bonded to Si", "atoms_like_it_with_itself": 8, "bond_lengths_ang": {"Si": [1.6]}, "height_over_the_clean_face's_outermost_heavy_atom_ang": 0.0, "binding_energy_eV": {"r²SCAN": 691.65, "HSE06": 691.63, "PBEsol": 691.57}, "in_r²SCAN": {"bader_charge_without_and_with_the_hole_e": [-0.85, -0.04], "correction_for_the_hole's_images_already_included_eV": 2.54}}, {"line": "Si 2p3/2", "atom": "Si2", "which_is": "Si bonded to F and 3 Si", "atoms_like_it_with_itself": 8, "bond_lengths_ang": {"F": [1.6], "Si": [2.35, 2.35, 2.42]}, "height_over_the_clean_face's_outermost_heavy_atom_ang": -1.5, "binding_energy_eV": {"r²SCAN": 106.64, "HSE06": 106.81, "PBEsol": 106.62}, "shifts": [{"from": "the substrate's own line", "eV": {"r²SCAN": 1.1, "HSE06": 1.09, "PBEsol": 0.99}, "initial-state_part_in_r²SCAN_eV": 0.67, "final-state_part_in_r²SCAN_eV": 0.43}], "in_r²SCAN": {"bader_charge_without_and_with_the_hole_e": [0.87, -0.23], "correction_for_the_hole's_images_already_included_eV": 2.27}}, {"line": "Si 2p3/2", "atom": "Si3", "which_is": "Si bonded to 4 Si", "atoms_like_it_with_itself": 8, "bond_lengths_ang": {"Si": [2.35, 2.35, 2.36, 2.37]}, "height_over_the_clean_face's_outermost_heavy_atom_ang": -2.7, "binding_energy_eV": {"r²SCAN": 105.44, "HSE06": 105.62, "PBEsol": 105.54}, "shifts": [{"from": "the substrate's own line", "eV": {"r²SCAN": -0.11, "HSE06": -0.1, "PBEsol": -0.1}, "initial-state_part_in_r²SCAN_eV": -0.21, "final-state_part_in_r²SCAN_eV": 0.1}], "in_r²SCAN": {"bader_charge_without_and_with_the_hole_e": [-0.05, -1.51], "correction_for_the_hole's_images_already_included_eV": 2.22}}], "agreement_of_the_functionals": {"shifts_whose_sign_they_agree_on": 1, "shifts_whose_sign_they_disagree_on": 0, "other_shifts_within_0.1_eV_of_zero_in_one_or_more": 1, "their_mean_span": "0.06 eV, or 10% of the shifts' mean size"}, "structure": {"about": "In Å, with z along the outward normal. The atoms with lines are numbered, and the slab's nearest atoms follow.", "cell_ang": [[10.872, 0.0, 0.0], [0.0, 10.872, 0.0], [0.0, 0.0, 21.0]], "atoms": ["F1 0.00 0.00 0.00", "Si2 5.04 -5.04 -1.50", "Si3 1.53 -4.24 -2.71", "Si -0.39 0.39 -1.50", "F 5.43 -5.43 0.00", "Si 4.13 -6.85 -2.71", "Si 6.85 -4.13 -2.71", "Si 0.61 -6.05 -1.50", "Si 3.33 -3.33 -1.50", "Si 2.83 -5.55 -4.18", "Si 0.11 -2.83 -3.97", "Si 1.41 1.30 -2.71", "Si -1.30 -1.42 -2.71", "F 0.22 -5.66 0.00", "F 2.94 -2.94 0.00", "Si -2.10 2.10 -1.50", "Si 5.55 -2.83 -4.18", "F -2.49 2.50 0.00"]}, "run_times": ["the ground state of a slab in VASP, in PBEsol and then r²SCAN, with its answer to a field (80 atoms): 497 s on 16 vCPUs (AMD EPYC).", "the ground state of a slab in VASP, in PBEsol and then r²SCAN and then HSE06 (80 atoms): 870 s on 16 vCPUs (AMD EPYC).", "a core hole of a slab in VASP, in PBEsol and then r²SCAN, 4 runs (80 atoms): 179 to 342 s each on 16 vCPUs (AMD EPYC, Intel Xeon).", "a core hole of a slab in VASP, in PBEsol and then r²SCAN and then HSE06, 4 runs (80 atoms): 418 to 548 s each on 16 vCPUs (AMD EPYC)."]}